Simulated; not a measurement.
{"formula": "YNiSn2", "space_group": "Immm", "property": "plasma frequency and Fermi velocity", "method": {"name": "r²SCAN", "program": "The DFT code and BoltzTraP2 26.3.1", "known_error": "In our tests on 28 metals, its plasma frequencies missed the measured ones by 13% in the median and were mostly too high, most of all in the magnets Fe and FeSn, at 1.7 and 2.6 times the measured."}, "notes": ["BoltzTraP2 interpolated the bands from 766 irreducible k-points. The sums over the Fermi surface are at 300 K, without spin–orbit coupling. The plasma frequency is Drude's, unscreened. All electrons are taken to have one mean free path λ, which isn't calculated. Correlations that make electrons heavier are left out."], "caution": "The crystal's structure or ground state is in some doubt; see the notes after the results.", "values": {"plasma_frequency_eV": 3.77, "rms_fermi_velocity_1e5_m_per_s": 5.41, "resistivity_times_mean_free_path_1e-16_ohm_m2": 20.0, "lowest_plasma_frequency_eV": 2.75, "highest_plasma_frequency_eV": 4.21, "resistivity_times_mean_free_path_along_best_axis_1e-16_ohm_m2": 16.1, "resistivity_times_mean_free_path_along_worst_axis_1e-16_ohm_m2": 31.7}, "structure": {"cell": {"a": 4.411, "b": 9.147, "c": 17.139}, "sites": [["Y", "4g", 0, 0.2363, 0], ["Y", "4i", 0, 0, 0.2045], ["Ni", "8l", 0, 0.2531, 0.3523], ["Sn", "4i", 0, 0, 0.4168], ["Sn", "4j", 0.5, 0, 0.0804], ["Sn", "8l", 0, 0.3362, 0.1972]], "relaxed_in": "r²SCAN", "starting_structure": "a calculated one from the Alexandria database"}, "ground_state": {"method": "r²SCAN", "program": "dft", "energy_above_hull_meV_per_atom": 32, "magnetic_order": "none"}, "notes_on_the_results": {"notes": ["The plasma frequency is 4.21 eV along a, 4.17 along c and 2.75 along b, with a root mean square of 3.77. On their own k-mesh, these sums have 0.40 states per eV and atom at the Fermi level.", "The resistivity times λ is 16.1 × 10⁻¹⁶ Ω m² along a, 17.7 along c and 31.7 along b, with a harmonic mean of 20.0.", "The remaining notes are on the crystal's structure and ground state.", "The crystal lies 32 meV per atom above another structure of this formula, one from the Materials Project in space group Pnma."]}, "run_times": {"this_property": ["r²SCAN single point with band energies, 7 runs (16 atoms, 135 k-points): from 19 s (bands at 48 k-points) to 76 s (bands at 320 k-points) on 16 vCPUs (Intel Xeon), summing to 6.0 min.", "BoltzTraP2, band interpolation and Boltzmann transport, 4 runs (16 atoms, 6 bands): from 4 s (48 irreducible k-points) to 6 s (766 irreducible k-points) on 4 vCPUs (AMD EPYC), summing to 19 s.", "Together these used 96 vCPU-minutes."]}}